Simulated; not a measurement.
{"formula": "YFeRuP2", "space_group": "I-4m2", "property": "orbital make-up of the electronic states", "method": {"name": "r²SCAN, with Löwdin's projections of the states", "program": "our DFT code", "known_error": "In our tests on 61 crystals, our DFT code and VASP agreed within 0.05 eV on a centre and 1 point on a share nine times in ten, but another choice of orbitals often changes a share by 10 to 60% of itself, and typically moves a centre by 0.1 eV, or by 0.3 for an early metal's d and 0.7 for a metal's p."}, "notes": ["Our DFT code projects the states on free atoms' orbitals, made orthogonal by Löwdin's method, and our own script averages over energy, so counts and shares are approximate.", "A shell's centre is the mean energy of the middle 80% of its filled states, over all its element's atoms, and its marks are the means around their 10% and 90% points. Its count includes its share of the bonds, so a formally empty shell has one too.", "Energies are from the Fermi level, and states are counted down to −12 eV, or −17 for Y 4d and P 3p. A shell may have gaps between its marks, so its centre is a mean and needn't be a level. Weight in a distant band can pull a mark far out, and the centre too.", "Densities of states are of both spins, and are converged to about 5%, except beside narrow peaks and in dips. Those at the Fermi level are averaged over about 0.1 eV, so beside a steep edge they take in its tail.", "The rest of the states lies in shells that aren't named, such as most elements' outer s, or in no orbital, as between the atoms. Most metals' empty p shells aren't projected on, so their neighbours' counts and shares take in part of that weight.", "The d shell of Y is wide enough to take in part of the neighbours' states, so its weight in the filled states and at the Fermi level can be too high.", "The remaining notes are on the crystal's structure and ground state.", "r²SCAN puts the magnetic metals Cr, Fe and Co too low in energy beside many of their compounds, so one that has been made can seem unstable, most of all where that element is among its competing phases."], "structure": {"cell": {"a": 3.92, "c": 9.57}, "sites": [["Y", "2a", 0, 0, 0], ["Fe", "2c", 0, 0.5, 0.25], ["Ru", "2d", 0, 0.5, 0.75], ["P", "4e", 0, 0, 0.3707]], "relaxed_in": "r²SCAN", "starting_structure": "a calculated one from the Alexandria database"}, "values": {"filled_shells": {"Y 4d": {"electrons_per_atom": 2.2, "centre_eV": -3.43, "lower_mark_eV": null, "upper_mark_eV": -0.6}, "Fe 3d": {"electrons_per_atom": 7.1, "centre_eV": -1.89, "lower_mark_eV": -4.5, "upper_mark_eV": -0.7}, "Ru 4d": {"electrons_per_atom": 7.5, "centre_eV": -3.54, "lower_mark_eV": -6.4, "upper_mark_eV": -1.2}, "P 3p": {"electrons_per_atom": 3.5, "centre_eV": -5.38, "lower_mark_eV": -7.4, "upper_mark_eV": -2.8}}, "states_at_the_fermi_level_per_eV_per_atom": 0.42, "mean_states_per_eV_per_atom_in_ranges_from_the_fermi_level": {"−1.5 to 0 eV": 0.78, "−0.3 to 0 eV": 0.37, "0 to 0.3 eV": 0.35, "0 to 1.5 eV": 0.58}, "shares_at_the_fermi_level_percent": {"Fe 3d": 39, "Y 4d": 20, "Ru 4d": 19, "P 3p": 12, "the rest": 11}, "states_at_the_fermi_level_per_eV_per_atom_of_its_element": {"Y 4d": 0.42, "Fe 3d": 0.81, "Ru 4d": 0.39, "P 3p": 0.12}}, "ground_state": {"method": "r²SCAN", "program": "our DFT code", "energy_above_hull_meV_per_atom": 67, "magnetic_order": "none"}, "notes_on_the_results": {"notes": ["Part of Y 4d lies far down, among the s bands, which pull its lower mark down to −10.0 eV, so that isn't given as a value.", "Within 1.5 eV of the Fermi level the density of states, per eV and atom and averaged over about 0.1 eV, is highest (1.36) at −1.00 eV. It stays above half of that from −1.58 to −0.73 eV, which reaches beyond those 1.5 eV. Within 1.5 eV of the Fermi level it is lowest (0.31) at +0.25 eV."]}, "run_times": {"this_property": ["Our DFT code, r²SCAN single point with density of states (5 atoms, 10×10×10 k-mesh, 18×18×18 k-mesh for the density of states): 41 s on 4 vCPUs (AMD EPYC)."]}}